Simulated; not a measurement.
{"formula": "Sc3IrGa5", "space_group": "P-62m", "property": "surface energy and work function", "of": {"face": "(1 0 -1 0)", "termination": "Sc, with Ga at 0.48 Å beneath it as cut"}, "method": {"name": "r²SCAN on a slab", "program": "dft", "known_error": "In our r²SCAN tests, work functions were 0.2 eV too low on average and up to 0.7 (37 faces of 16 crystals), and five elements' mean surface energies within 21% of measurement; compounds' are untested."}, "notes": ["The surface stress is rough: in our test on one face of a metal, it went from 0.8 to 1.9 N/m with the mesh and the thickness.", "The cut breaks 29.4 Sc–Ga (2.86 to 3.05 Å), 14.7 Sc–Sc (3.45 Å) and 7.4 Ga–Ga (2.57 Å) bonds per nm², for the two new faces together.", "The slab is bare and stoichiometric. A learned potential (PET-OMat) chose its cut and starting positions, from which r²SCAN relaxed it. A reconstruction may have been missed, and no other thickness was tried.", "The values leave out spin–orbit coupling."], "structure": {"cell": {"a": 6.633, "c": 4.1}, "sites": [["Sc", "3f", 0.416, 0, 0], ["Ir", "1a", 0, 0, 0], ["Ga", "2d", "1/3", "2/3", 0.5], ["Ga", "3g", 0.7574, 0, 0.5]], "relaxed_in": "r²SCAN", "starting_structure": "a guess, made by putting other elements into another crystal's structure, and relaxing or resizing it with learned potentials", "slab": {"atoms": 27, "thickness_A": 17.2, "surface_cell": {"a": 4.1, "b": 6.63, "gamma": 90.0}}}, "values": {"surface_energy_J_per_m2": 1.62, "work_function_eV": 3.7, "tensile_surface_stress_averaged_over_directions_N_per_m": 1.3, "outer_atoms_move_out_from_slab_middle_A": {"Sc": -0.15}}, "ground_state": {"method": "r²SCAN", "program": "dft", "energy_above_hull_meV_per_atom": 0, "magnetic_order": "none"}, "run_times": {"this_property": ["The learned potential PET-OMat, first guess at the structure, which DFT may not use (9 atoms): 10 s on 4 vCPUs (AMD EPYC).", "The learned potential PET-OMat, screening and relaxations of candidate slabs, 4 runs (at most 112 atoms): from 35 s (1 face) to 2.8 min (11 faces) on 16 vCPUs, summing to 4.9 min.", "r²SCAN relaxation in a fixed cell, 4 runs (cell with vacuum): from 13 s (27 atoms, 36 k-points, 5 steps) to 1.7 min (36 atoms, 30 k-points, 5 steps) on 16 vCPUs, summing to 4.0 min.", "r²SCAN single point, 5 runs: from 22 s (27 atoms, 81 k-points, cell with vacuum) to 5.1 min (72 atoms, 35 k-points, cell with vacuum) on 16 vCPUs (Intel Xeon), summing to 12 min.", "r²SCAN single point, 3 runs (9 atoms): from 48 s (1,296 k-points) to 3.4 min (1,260 k-points) on 4 vCPUs (Intel Xeon), summing to 7.3 min.", "Together these used 6.1 vCPU-hours.", "These runs were for 4 cuts of its faces together."]}}